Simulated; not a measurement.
{"series": "A molecule breaks one of a surface atom's bonds (the proton's relay: H₂O; the surface: α-cristobalite SiO₂(101) with 4.9 single silanols per nm²; the site: 1; the bond: to *O (a back bond); the atom's end groups: F₃; the atom's bonds to the solid: 1; the earlier steps: 2 × HF)", "what_changes": "the etchant", "about": "These values are gathered from the members' own records, and the series may have further members that aren't given here. A pair of members is compared in the methods that have both. The methods disagree on it if two put it in opposite orders, each by more than any stated margin, and it's otherwise too close to tell if one is within that margin. Signs are counted likewise. A percentage is null where the mean size is within the margin. Agreement between methods doesn't show that they're right.", "quantities": [{"quantity": "the adsorption energy, in eV", "methods_and_checks": ["Plane-wave PAW DFT on slabs in VASP 6.6.1, with no zero-point terms. A learned potential proposed the structures, r²SCAN+rVV10 converged them, and any other method is a single point on those. Where 17 saddles from the same search were set against experiments, mostly for small molecules on silicon and metals, r²SCAN+rVV10's energy from the gas was off by 0.38 eV on average (70% of their mean size), and too low in 16. Against seven measured activation energies of eliminations from silanes, halodisilanes and germanes in the gas, r²SCAN+rVV10 with zero-point terms was off by 0.18 eV on average (8%), and missed our mark on the changes between like reactions (0.28 eV off, or about 100% of their mean size). On those molecules ωB97M-V (7%) and CCSD(T) (5%) met our marks. The highest step of one atom's removal didn't predict the measured activation energies of eight whole etches of Si and SiO₂, and missed our mark. Three of those, all by halogens or their atoms, had a stage for which no path to a stable product was found, and the other five were off by 0.8 eV on average (about 80%). These checks, and any counts of repeated searches, are from calculations in our DFT code, another code. The quickest 26 of 28 steps that were searched afresh in both codes had the same sort of outcome, though in one a search found only a part of the path. Their r²SCAN+rVV10 barriers and other energies differed by a mean 0.018 eV (under 2%), and by at most 0.05 eV but for two reaction energies (0.13 and 0.28 eV), whose searches probably found different products. The other 2 weren't compared. RPBE has no dispersion term, so can put a state that dispersion binds, as it does a large adsorbed molecule, far too high. The methods' agreement is therefore also counted without it. A value “on a cluster” is a hybrid's on the slab, corrected to the named method on a cluster that is cut from it, and so isn't independent of that hybrid's."], "members": [{"member": "HCl", "note": "Its own record lists a doubt. Its path starts with one bond already parted, for which no saddle was located. In its adsorbed complex a proton is shared or has passed to a base. Its path starts after some of the surface's atoms have changed their bonds, whose barrier wasn't calculated.", "r²SCAN+rVV10": -1.26, "CCSD(T) on a cluster": -0.9, "HSE06-D3(BJ)": -1.11, "rev-vdW-DF2": -1.12, "RPBE": -0.25, "ωB97M-V on a cluster": -1.03}, {"member": "H₂O", "note": "Its own record lists a doubt. Its path starts with one bond already parted, for which no saddle was located.", "r²SCAN+rVV10": -1.57, "CCSD(T) on a cluster": -1.31, "HSE06-D3(BJ)": -1.39, "rev-vdW-DF2": -1.4, "RPBE": -0.4, "ωB97M-V on a cluster": -1.43}], "agreement": {"margin": 0.03, "all methods but CCSD(T) on a cluster and RPBE and ωB97M-V on a cluster": {"on_each_member's_sign": {"agree": 2, "disagree": 0}, "on_each_pair's_order": {"agree": 1, "disagree": 0}}, "all methods": {"on_each_member's_sign": {"agree": 2, "disagree": 0}, "on_each_pair's_order": {"agree": 1, "disagree": 0}}, "HSE06-D3(BJ) against r²SCAN+rVV10": {"on_each_member's_sign": {"agree": 2, "disagree": 0}, "on_each_pair's_order": {"agree": 1, "disagree": 0}, "mean_difference": 0.165, "mean_absolute_difference_as_percent_of_the_mean_size": 11.7, "mean_absolute_difference_in_changes_between_members_as_percent_of_their_mean_size": 9.7}, "rev-vdW-DF2 against r²SCAN+rVV10": {"on_each_member's_sign": {"agree": 2, "disagree": 0}, "on_each_pair's_order": {"agree": 1, "disagree": 0}, "mean_difference": 0.155, "mean_absolute_difference_as_percent_of_the_mean_size": 11.0, "mean_absolute_difference_in_changes_between_members_as_percent_of_their_mean_size": 9.7}, "CCSD(T) on a cluster against r²SCAN+rVV10": {"on_each_member's_sign": {"agree": 2, "disagree": 0}, "on_each_pair's_order": {"agree": 1, "disagree": 0}, "mean_difference": 0.31, "mean_absolute_difference_as_percent_of_the_mean_size": 21.9, "mean_absolute_difference_in_changes_between_members_as_percent_of_their_mean_size": 32.3}, "RPBE against r²SCAN+rVV10": {"on_each_member's_sign": {"agree": 2, "disagree": 0}, "on_each_pair's_order": {"agree": 1, "disagree": 0}, "mean_difference": 1.09, "mean_absolute_difference_as_percent_of_the_mean_size": 77.0, "mean_absolute_difference_in_changes_between_members_as_percent_of_their_mean_size": 51.6}, "ωB97M-V on a cluster against r²SCAN+rVV10": {"on_each_member's_sign": {"agree": 2, "disagree": 0}, "on_each_pair's_order": {"agree": 1, "disagree": 0}, "mean_difference": 0.185, "mean_absolute_difference_as_percent_of_the_mean_size": 13.1, "mean_absolute_difference_in_changes_between_members_as_percent_of_their_mean_size": 29.0}}}, {"quantity": "the reaction energy, in eV", "methods_and_checks": ["Plane-wave PAW DFT on slabs in VASP 6.6.1, with no zero-point terms. A learned potential proposed the structures, r²SCAN+rVV10 converged them, and any other method is a single point on those. Where 17 saddles from the same search were set against experiments, mostly for small molecules on silicon and metals, r²SCAN+rVV10's energy from the gas was off by 0.38 eV on average (70% of their mean size), and too low in 16. Against seven measured activation energies of eliminations from silanes, halodisilanes and germanes in the gas, r²SCAN+rVV10 with zero-point terms was off by 0.18 eV on average (8%), and missed our mark on the changes between like reactions (0.28 eV off, or about 100% of their mean size). On those molecules ωB97M-V (7%) and CCSD(T) (5%) met our marks. The highest step of one atom's removal didn't predict the measured activation energies of eight whole etches of Si and SiO₂, and missed our mark. Three of those, all by halogens or their atoms, had a stage for which no path to a stable product was found, and the other five were off by 0.8 eV on average (about 80%). These checks, and any counts of repeated searches, are from calculations in our DFT code, another code. The quickest 26 of 28 steps that were searched afresh in both codes had the same sort of outcome, though in one a search found only a part of the path. Their r²SCAN+rVV10 barriers and other energies differed by a mean 0.018 eV (under 2%), and by at most 0.05 eV but for two reaction energies (0.13 and 0.28 eV), whose searches probably found different products. The other 2 weren't compared. RPBE has no dispersion term, so can put a state that dispersion binds, as it does a large adsorbed molecule, far too high. The methods' agreement is therefore also counted without it. A value “on a cluster” is a hybrid's on the slab, corrected to the named method on a cluster that is cut from it, and so isn't independent of that hybrid's."], "members": [{"member": "HCl", "note": "Its own record lists a doubt. In its adsorbed complex a proton is shared or has passed to a base. Its path starts after some of the surface's atoms have changed their bonds, whose barrier wasn't calculated. It's to the lowest product found. The path's own is +0.51 eV in r²SCAN+rVV10.", "r²SCAN+rVV10": 0.36, "HSE06-D3(BJ)": 0.38, "rev-vdW-DF2": 0.3, "RPBE": -0.05}, {"member": "H₂O", "note": "Its own record lists a doubt.", "r²SCAN+rVV10": 0.17, "CCSD(T) on a cluster": 0.25, "HSE06-D3(BJ)": 0.22, "rev-vdW-DF2": 0.13, "RPBE": -0.14, "ωB97M-V on a cluster": 0.21}], "agreement": {"margin": 0.03, "all methods but RPBE and CCSD(T) on a cluster and ωB97M-V on a cluster": {"on_each_member's_sign": {"agree": 2, "disagree": 0}, "on_each_pair's_order": {"agree": 1, "disagree": 0}}, "all methods": {"on_each_member's_sign": {"agree": 0, "disagree": 2}, "on_each_pair's_order": {"agree": 1, "disagree": 0}}, "HSE06-D3(BJ) against r²SCAN+rVV10": {"on_each_member's_sign": {"agree": 2, "disagree": 0}, "on_each_pair's_order": {"agree": 1, "disagree": 0}, "mean_difference": 0.035, "mean_absolute_difference_as_percent_of_the_mean_size": 13.2, "mean_absolute_difference_in_changes_between_members_as_percent_of_their_mean_size": 15.8}, "rev-vdW-DF2 against r²SCAN+rVV10": {"on_each_member's_sign": {"agree": 2, "disagree": 0}, "on_each_pair's_order": {"agree": 1, "disagree": 0}, "mean_difference": -0.05, "mean_absolute_difference_as_percent_of_the_mean_size": 18.9, "mean_absolute_difference_in_changes_between_members_as_percent_of_their_mean_size": 10.5}, "RPBE against r²SCAN+rVV10": {"on_each_member's_sign": {"agree": 0, "disagree": 2}, "on_each_pair's_order": {"agree": 1, "disagree": 0}, "mean_difference": -0.36, "mean_absolute_difference_as_percent_of_the_mean_size": 135.8, "mean_absolute_difference_in_changes_between_members_as_percent_of_their_mean_size": 52.6}}}]}